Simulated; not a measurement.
{"material": "A free film of tetragonal (P4₂/nmc) ZrO2 with (101) faces, 6 layers of cations thick, at its crystal's own lattice, with 2 × (H2O taken up) on each face of the cell, doped with 1 × (2 Al for Zr and 1 O vacancy) in the cell", "series": ["A free film of tetragonal (P4₂/nmc) ZrO2 with (101) faces, 6 layers of cations thick, at its crystal's own lattice, with both faces ended alike, doped with 1 × (2 Al for Zr and 1 O vacancy) in the cell. What changes is the ending.", "A free film of a compound in the phase tetragonal (P4₂/nmc) with (101) faces, 6 layers of cations thick, at its crystal's own lattice, with 2 × (H2O taken up) on each face of the cell, doped with 1 × (2 Al for the host's cation and 1 O vacancy) in the cell. What changes is the compound.", "A free film of ZrO2, 6 layers of cations thick, with 4 in each, at its crystal's own lattice, with 2 × (H2O taken up) on each face of the cell, doped with 1 × (2 Al for Zr and 1 O vacancy) in the cell. What changes is the phase and its face.", "A free film of tetragonal (P4₂/nmc) ZrO2 with (101) faces, 6 layers of cations thick, at its crystal's own lattice, with 2 × (H2O taken up) on each face of the cell, doped with 1 × (a dopant's neutral group) in the cell. What changes is the dopant."], "method": "Plane-wave PAW DFT in VASP 6.6.1, with static nuclei and a 600 eV cutoff, on a neutral periodic film of Zr22Al2O51H8 with 14 Å of vacuum and a dipole correction. It was cut from the crystal's r²SCAN+rVV10 structure (indexed on a cell of 3.595, 3.595 and 5.204 Å at 90.0°, 90.0° and 90.0°), with a face of 7.189 × 7.275 Å at 60.4°. Energies are on a 1×2 k-mesh that is shifted off Γ. Levels are on a 2×2 one with Γ, which can miss a band's edge, and so are HSE06's energies, as differences from r²SCAN+rVV10's. One-shot HSE06 is HSE06's energy and levels on r²SCAN+rVV10's orbitals, without self-consistency. There is no vibrational energy, substrate or electrode. The cell has 24 cation sites, 4 in each layer, so the dopants aren't dilute. At each depth the learned potential PET-MAD, with an electrostatic term of ours, searched their sites and surroundings, from the undoped film's r²SCAN+rVV10 structure. The dopants stay in the named layers of cations, or for an anion beside them, and anything that only balances their charge may lie about a layer further. The middle is only 2 layers under a face's, so it isn't the bulk. It is both central layers, which dopants may share, so the sign of the vacuum's step there can depend on which the search took. The faces' water and hydroxyls start as in the undoped film. Their protons may move, and their O may be replaced or taken, but they weren't otherwise searched again. A vacancy is the undoped film's site that ends empty, so one at an adsorbed water's or hydroxyl's place means that this has filled the vacancy in the lattice. r²SCAN+rVV10 relaxed the lowest few, with every atom free and steps from PET-MAD, and the other functionals' values are single points on the lowest that keeps the phase, or failing that the lowest. For the solution energy the undoped film takes up 2 cations of corundum and gives off 2 cations of monoclinic ZrO2. By our own mark, a doped film keeps its phase if the bonds of the half of its cations that lie furthest from the dopants are, as vectors, within 0.16 Å of the undoped film's on average.", "known_errors": ["r²SCAN+rVV10's segregation energies, against 4 estimated from annealed surfaces (Y in ZrO2 and Al2O3, Ca in MgO and Mg in Al2O3): 143% off on average (our mark is 50%), and 3 are too large in size; 4 of 4 have the right sign. This missed our marks. Their trends across dopants, and the solution energies, are unchecked.", "The crystals' ionisation energies in HSE06, one-shot or self-consistent, against 9 from photoemission on oxides and GaN: 7% off on average (our mark is 10%), and 3 are too large in size; the changes between them are 71% off (mark 50%), and 24 of 27 go the right way. This missed our marks.", "A search with twice the effort, from another seed, found a lower form, by over 0.05 eV a cell, in 3 of 35 of the dopants' depths that keep their phase. The largest gain was 1.05 eV a cell, or 70% of their mean solution energy.", "With hydrogen on the faces, the levels depend on which of several nearly tied arrangements is lowest. In 33 of our first 94 watered films with several forms, those within 0.1 eV of each other differed by over 0.5 eV in the vacuum's step, and by up to 1.9 eV, or 30% of an ionisation energy.", "In PBEsol, Quantum ESPRESSO's energies for each area differ from VASP's by 1.1% on average, in 82 of our bare films.", "On average over the 319 of our bare ZrO2 films that had both, one-shot HSE06 differs from self-consistent HSE06 by 0.2% in the energy for each area, +0.05 eV (+0.6%) in the ionisation energy and +0.12 eV (+2.4%) in the gap.", "A dopant's own empty level may be further off. One-shot gaps are wider than self-consistent ones by 10% in TiO2, 32% in CeO2, and within 5% of them in our other compounds that had both.", "A doped film often has several nearly tied forms, and which is lowest can change the vacuum's step by 1 eV, or as much as its whole size."], "doubts": ["Some of these results are doubtful; see the notes after them."], "thickness_at_the_crystal's_density_nm": 1.77, "segregation_energy_eV_per_Al": {"about": "The film's energy with the dopants there, over that with them in its middle.", "in the top layer": {"r²SCAN+rVV10": -0.996, "r²SCAN": -0.942, "PBEsol": -0.921, "LDA": -1.066, "one-shot HSE06": -0.944, "methods_agree_on_the_sign": "yes"}, "in the second layer": {"r²SCAN+rVV10": -0.404, "r²SCAN": -0.366, "PBEsol": -0.369, "LDA": -0.472, "one-shot HSE06": -0.346, "methods_agree_on_the_sign": "yes"}}, "about_the_edges": "Against the vacuum beside each face. The film's own edges are its last filled and first empty levels, wherever in the film they lie.", "the_undoped_film's_own_edges_eV": {"r²SCAN+rVV10": {"top": {"ionisation_energy": 6.88, "electron_affinity": 2.27}, "bottom": {"ionisation_energy": 6.88, "electron_affinity": 2.27}, "gap": 4.61}, "one-shot HSE06": {"top": {"ionisation_energy": 7.69, "electron_affinity": 1.78}, "bottom": {"ionisation_energy": 7.69, "electron_affinity": 1.78}, "gap": 5.9}}, "about_the_sites": "Coordinations are Hoppe's effective ones, with their weighted bond lengths, and charges are Bader's. A vacancy's place is the undoped film's O site that is left over when the others are paired with the doped film's anions. Those often move so that two or more sites share the vacancy, and another of them, a few Å away, could then as well have been given.", "with_the_dopants": {"in the top layer": {"search": "PET-MAD relaxed 1202 starts, of which 5 left the phase, and r²SCAN+rVV10 relaxed 3. Of PET-MAD's starts, 8 came from the forms that like dopants or hosts take. The others ended +0.00 and +0.05 eV from this one.", "r²SCAN+rVV10_change_in_the_bonds_far_from_them_A": 0.01, "that_change_in_each_layer_from_the_top_A": [0.87, 0.22, 0.06, 0.02, 0.01, 0.01], "solution_energy_eV_per_Al": {"r²SCAN+rVV10": 0.285, "r²SCAN": 0.272, "PBEsol": 0.158, "LDA": 0.112, "one-shot HSE06": 0.195, "methods_agree_on_the_sign": "yes"}, "change_from_the_undoped_film_in_the_top's_vacuum_over_the_bottom's_eV": {"r²SCAN+rVV10": 0.22, "r²SCAN": 0.22, "PBEsol": 0.25, "LDA": 0.27}, "the_film's_own_edges_eV": {"r²SCAN+rVV10": {"top": {"ionisation_energy": 7.11, "electron_affinity": 2.52}, "bottom": {"ionisation_energy": 6.88, "electron_affinity": 2.3}, "gap": 4.58}, "one-shot HSE06": {"top": {"ionisation_energy": 7.89, "electron_affinity": 2.03}, "bottom": {"ionisation_energy": 7.67, "electron_affinity": 1.81}, "gap": 5.86}}, "r²SCAN+rVV10_sites": [{"what": "Al", "depth_under_the_top_layer_A": 0.11, "coordination": 5.5, "bond_A": 1.891, "bader_charge_e": 2.52}, {"what": "Al", "depth_under_the_top_layer_A": 0.13, "distances_to_those_before_A": [2.91], "coordination": 4.5, "bond_A": 1.819, "bader_charge_e": 2.5}, {"what": "O vacancy", "depth_under_the_top_layer_A": -2.41, "distances_to_those_before_A": [4.38, 4.44]}]}, "in the second layer": {"search": "PET-MAD relaxed 1412 starts, of which 95 left the phase, and r²SCAN+rVV10 relaxed 5. Of PET-MAD's starts, 10 came from the forms that like dopants or hosts take. The others ended +0.04, +0.32, +0.35 and +0.44 eV from this one.", "r²SCAN+rVV10_change_in_the_bonds_far_from_them_A": 0.03, "that_change_in_each_layer_from_the_top_A": [0.93, 0.62, 0.15, 0.03, 0.02, 0.03], "solution_energy_eV_per_Al": {"r²SCAN+rVV10": 0.877, "r²SCAN": 0.848, "PBEsol": 0.71, "LDA": 0.707, "one-shot HSE06": 0.793, "methods_agree_on_the_sign": "yes"}, "change_from_the_undoped_film_in_the_top's_vacuum_over_the_bottom's_eV": {"r²SCAN+rVV10": -0.97, "r²SCAN": -0.97, "PBEsol": -0.86, "LDA": -0.86}, "the_film's_own_edges_eV": {"r²SCAN+rVV10": {"top": {"ionisation_energy": 5.92, "electron_affinity": 2.12}, "bottom": {"ionisation_energy": 6.89, "electron_affinity": 3.09}, "gap": 3.8}, "one-shot HSE06": {"top": {"ionisation_energy": 6.74, "electron_affinity": 1.66}, "bottom": {"ionisation_energy": 7.7, "electron_affinity": 2.63}, "gap": 5.08}}, "r²SCAN+rVV10_sites": [{"what": "Al", "depth_under_the_top_layer_A": 2.94, "coordination": 5.0, "bond_A": 1.869, "bader_charge_e": 2.52}, {"what": "Al", "depth_under_the_top_layer_A": 2.77, "distances_to_those_before_A": [3.04], "coordination": 4.8, "bond_A": 1.866, "bader_charge_e": 2.51}, {"what": "O vacancy", "depth_under_the_top_layer_A": 1.81, "distances_to_those_before_A": [2.59, 2.58]}]}, "in the middle": {"search": "PET-MAD relaxed 809 starts, of which 316 left the phase, and r²SCAN+rVV10 relaxed 4. Of PET-MAD's starts, 13 came from the forms that like dopants or hosts take. The others ended -0.04 (out of the phase), +0.10 and +0.15 eV from this one.", "r²SCAN+rVV10_change_in_the_bonds_far_from_them_A": 0.14, "that_change_in_each_layer_from_the_top_A": [0.26, 0.31, 0.54, 0.29, 0.1, 0.07], "solution_energy_eV_per_Al": {"r²SCAN+rVV10": 1.281, "r²SCAN": 1.214, "PBEsol": 1.079, "LDA": 1.179, "one-shot HSE06": 1.138, "methods_agree_on_the_sign": "yes"}, "change_from_the_undoped_film_in_the_top's_vacuum_over_the_bottom's_eV": {"r²SCAN+rVV10": 0.6, "r²SCAN": 0.6, "PBEsol": 0.57, "LDA": 0.57}, "the_film's_own_edges_eV": {"r²SCAN+rVV10": {"top": {"ionisation_energy": 6.97, "electron_affinity": 3.16}, "bottom": {"ionisation_energy": 6.37, "electron_affinity": 2.56}, "gap": 3.81}, "one-shot HSE06": {"top": {"ionisation_energy": 7.73, "electron_affinity": 2.68}, "bottom": {"ionisation_energy": 7.13, "electron_affinity": 2.08}, "gap": 5.06}}, "r²SCAN+rVV10_sites": [{"what": "Al", "depth_under_the_top_layer_A": 5.75, "coordination": 4.6, "bond_A": 1.865, "bader_charge_e": 2.51}, {"what": "Al", "depth_under_the_top_layer_A": 6.03, "distances_to_those_before_A": [3.25], "coordination": 4.9, "bond_A": 1.891, "bader_charge_e": 2.52}, {"what": "O vacancy", "depth_under_the_top_layer_A": 6.72, "distances_to_those_before_A": [2.42, 4.2]}]}}, "r²SCAN+rVV10_structure_with_the_dopants_in_the_top_layer": {"cell_A": [[7.189, 0.0, 0.0], [3.595, 6.325, 0.0], [0.0, 0.0, 33.5]], "fractional_positions": {"H": "0.9269 0.0724 0.7909; 0.1025 0.2421 0.7752; 0.6278 0.4280 0.7639; 0.5863 0.7340 0.7625; 0.9931 0.0201 0.2277; 0.4894 0.0201 0.2277; 0.0660 0.3709 0.2091; 0.5644 0.3739 0.2091", "O": "0.9125 0.1755 0.7714; 0.1867 0.3092 0.7651; 0.5033 0.5672 0.7602; 0.6595 0.8169 0.7544; 0.0609 0.7927 0.7336; 0.2695 0.9558 0.7123; 0.7065 0.0960 0.7053; 0.8852 0.3596 0.7052; 0.2797 0.4296 0.7022; 0.8772 0.6707 0.6721; 0.4453 0.6231 0.6694; 0.4514 0.0768 0.6578; 0.9820 0.0623 0.6571; 0.6137 0.2947 0.6230; 0.0911 0.3250 0.6224; 0.1349 0.7248 0.6159; 0.6278 0.7237 0.6143; 0.7703 0.9574 0.5798; 0.2624 0.9640 0.5797; 0.3137 0.3883 0.5705; 0.8058 0.3930 0.5672; 0.9457 0.6198 0.5353; 0.4380 0.6249 0.5347; 0.4761 0.0481 0.5262; 0.9737 0.0476 0.5258; 0.1099 0.2814 0.4909; 0.6096 0.2818 0.4905; 0.6484 0.7094 0.4815; 0.1461 0.7109 0.4812; 0.2816 0.9414 0.4468; 0.7803 0.9420 0.4465; 0.3158 0.3687 0.4374; 0.8172 0.3693 0.4373; 0.4489 0.6042 0.4021; 0.9494 0.6040 0.4019; 0.9878 0.0284 0.3927; 0.4867 0.0290 0.3923; 0.6218 0.2600 0.3591; 0.1212 0.2605 0.3586; 0.6581 0.6859 0.3486; 0.1587 0.6858 0.3485; 0.7889 0.9249 0.3124; 0.2892 0.9243 0.3123; 0.8299 0.3420 0.3014; 0.3310 0.3419 0.3014; 0.9620 0.5787 0.2685; 0.4618 0.5794 0.2682; 0.0065 0.9877 0.2559; 0.5085 0.9876 0.2559; 0.1351 0.2321 0.2207; 0.6341 0.2340 0.2202", "Zr": "0.9576 0.5793 0.7303; 0.4374 0.1105 0.7232; 0.7949 0.4314 0.6463; 0.7822 0.9471 0.6419; 0.2976 0.9148 0.6399; 0.3018 0.4262 0.6388; 0.6292 0.7491 0.5532; 0.1251 0.7550 0.5528; 0.1235 0.2602 0.5525; 0.6308 0.2521 0.5518; 0.4655 0.0727 0.4650; 0.9654 0.0728 0.4643; 0.4630 0.5786 0.4635; 0.9642 0.5767 0.4632; 0.3076 0.3880 0.3765; 0.8076 0.3884 0.3763; 0.8011 0.9006 0.3739; 0.3019 0.8996 0.3739; 0.1524 0.6982 0.2889; 0.6521 0.6983 0.2889; 0.1428 0.2172 0.2806; 0.6431 0.2167 0.2800", "Al": "0.9579 0.0812 0.7199; 0.3349 0.6622 0.7191"}}, "notes_on_the_results": {"doubts": ["With the host's own atoms put back, the film with the dopants in the top layer relaxes in PET-MAD to 0.45 eV over the undoped film, so its values probably include a lasting rearrangement of the host or its protons.", "With the host's own atoms put back, the film with the dopants in the second layer relaxes in PET-MAD to 0.62 eV over the undoped film, so its values probably include a lasting rearrangement of the host or its protons.", "The film with the dopants in the middle is only metastable. Another, in which the bonds far from them change by 0.31 Å, lies 0.04 eV a cell lower in r²SCAN+rVV10. No barrier towards the lower film was calculated, so this one may only rest on a shoulder on the way there.", "The undoped film may have such a lower form too, whether or not its own record has found one, so this doesn't show that the dopants cause it."]}, "run_times": ["a crystal's r²SCAN+rVV10 relaxation in VASP, with steps from PET-MAD, 2 runs (12 atoms): 274 to 305 s each on 16 vCPUs (AMD EPYC).", "a search of the faces with the learned potential PET-MAD, 4 runs (72 to 84 atoms): 197 to 737 s each on 16 vCPUs (AMD EPYC, Intel Xeon).", "a film's r²SCAN+rVV10 relaxation in VASP, with steps from PET-MAD, 21 runs (72 to 84 atoms): 796 to 2,650 s each on 16 vCPUs (AMD EPYC, Intel Xeon).", "a search of the dopants' sites with the learned potential PET-MAD, 16 runs (83 atoms): 398 to 1,736 s each on 32 vCPUs (AMD EPYC, Intel Xeon).", "a search of the dopants' sites with the learned potential PET-MAD, 10 runs (83 atoms): 53 to 194 s each on 8 vCPUs (AMD EPYC, Intel Xeon).", "a film's single points in VASP, in r²SCAN+rVV10, r²SCAN, PBEsol and the LDA, with Bader's charges by critic2, 4 runs (83 to 84 atoms): 1,771 to 2,875 s each on 16 vCPUs (AMD EPYC).", "a film's one-shot HSE06 single point in VASP, after one in r²SCAN+rVV10, 4 runs (83 to 84 atoms): 1,188 to 1,858 s each on 32 vCPUs (AMD EPYC, Intel Xeon).", "a crystal's single points in VASP, in r²SCAN+rVV10, r²SCAN, PBEsol and the LDA, with Bader's charges by critic2, 2 runs (10 to 12 atoms): 263 to 283 s each on 8 vCPUs (AMD EPYC).", "a crystal's one-shot HSE06 single point in VASP, after one in r²SCAN+rVV10, 3 runs (10 to 12 atoms): 153 to 312 s each on 8 vCPUs (AMD EPYC).", "a crystal's r²SCAN+rVV10 relaxation in VASP, with steps from PET-MAD (10 atoms): 385 s on 8 vCPUs (AMD EPYC).", "a crystal's single points in VASP, in r²SCAN+rVV10, r²SCAN, PBEsol and the LDA, with Bader's charges by critic2 (12 atoms): 179 s on 16 vCPUs (AMD EPYC)."]}